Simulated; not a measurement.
{"material": "amorphous SiO₂/largely crystalline HfO₂ with an oxide layer of 50% Sr and 50% Ti", "family": "dipole layers between amorphous silica and largely crystalline hafnia", "design": {"dopant": "Sr", "codopant": "Ti", "share": 50}, "added_cations_1e14_per_cm2": {"Sr": 3.63, "Ti": 3.63}, "method": "Learned potentials made this structure. NEP89 quenched the two films, and PET-MAD relaxed them, and then, with every mass set to 25 u, melted the middle of the stack at 5000 K, held it at 3200 K for 4.5 ps, cooled it to 1400 K in 9 ps and then to 100 K, and relaxed it. r²SCAN at 500 eV (PAW, Γ point, dipole correction) then relaxed it for up to 12 steps, towards 0.12 eV/Å. Atoms tagged 0 stayed where the potentials put them, and those tagged 2 moved as one body. The undoped stacks' and crystalline oxides' values were calculated beforehand in the DFT code, with the same PAW files. A threshold shift is the vacuum step of a blank, which is the same stack with a layer of HfO₂, less this stack's.", "check_against_measurements": "This method missed its check: for six elements, differences between mean shifts were 0.32 V off, where 0.25 was allowed and predicting no change gives 0.44. That supports a large change's direction, and not its size. The other quantities are unchecked. Measured with Sr alone, in other stacks: the most negative of five caps of unknown dose (Kirsch et al., Applied Physics Letters, 2008), whose shifts were 0.25 to 0.6 V in size (Sivasubramani et al., VLSI Symposium 2007). Measured with Ti alone, in other stacks: about +0.25 V for 1 nm of its oxide (Maeng et al., Applied Physics Letters 96, 082905, 2010).", "limits": "There is no silicon channel, gate metal or fixed charge, and the layer was put at the interface by hand. The potentials have no explicit long-range electrostatics. PET-MAD's energies favour large dipoles more than r²SCAN's do, so it probably exaggerates differences between layers. The slab's free faces can set its gap. The melt's height is fixed by an assumed volume for each oxide, which the added thickness mostly repeats.", "note": "This is one small glass. Its step scatters from glass to glass by 0.6 to 1.2 V, depending on the layer, so only the mean of many is a prediction. A state's shares are as the DFT code divides it among the atoms, and another division would give other shares.", "zero_of_the_shifts": "The blank only adds HfO₂ to HfO₂, which should shift nothing, yet its vacuum step lies 0.26 ± 0.05 V from that of the stack with no layer, for an unknown cause. So the zero of these shifts is unsure by about that much, and those from the blank were mostly more negative than the measured ones.", "threshold_shift_of_all_cells_V": {"mean": -0.597, "standard_error": 0.075, "cells": 128, "mean_from_the_stack_with_no_layer": -0.332}, "r2SCAN": {"vacuum_step_hafnia_less_silica_eV": -0.311, "slab_gap_eV": 3.214, "highest_filled_state_shares": {"O": 0.95, "Si": 0.0, "Hf": 0.05, "Sr": 0.0, "Ti": 0.0}, "lowest_empty_state_shares": {"O": 0.2, "Si": 0.02, "Hf": 0.0, "Sr": 0.01, "Ti": 0.78}, "threshold_shift_V": -1.15, "largest_force_left_eV_per_angstrom": 1.034, "dopants": {"Sr": {"effective_coordination_number": 4.16, "oxygen_bond_angstrom": 2.528, "share_of_its_oxygens_on_Si": 0.81, "share_of_its_oxygens_on_Hf": 0.19}, "Ti": {"effective_coordination_number": 4.5, "oxygen_bond_angstrom": 1.882, "share_of_its_oxygens_on_Si": 0.53, "share_of_its_oxygens_on_Hf": 0.41}}, "Si_O_Si_bridges": 40, "oxygens_on_one_Si": 16, "O_O_bonds": 0}, "structure_from_the_learned_potentials": {"cell_angstrom": [10.5, 10.5, 29.0], "elements": "O Si O O O O O O O O O O O Si Si Si O O Si Si O O O O Si Si O Si Si O Si O Si O O O O Si O Si Si O O O Si O O O O O Si O O O O O O O Si O Si O Si O O Si Si Si Si O O O Hf O O Hf Hf O O O O O O O O O O O O Hf O O O Hf O Hf O O O O O O Hf O Hf O O Hf Hf Hf O O Hf O O O Hf Hf O O O O Hf O Hf Hf O Hf O Hf O Hf O O Hf Hf O O O Hf O O O Hf O O Sr O O Sr O O Ti O Ti Ti O Sr Sr O O Ti O O", "tags": "01100111000100001100110111110001100100111000001010010110000111100011001111121122222111212221111211212221112211212222112211212122112221122211121211111111111111111111", "positions_angstrom": [[9.02, 7.674, 6.053], [3.467, 7.024, 12.42], [3.626, 8.621, 12.179], [6.569, 7.898, 8.663], [5.704, 0.952, 7.705], [10.305, 0.742, 11.157], [7.225, 6.366, 12.79], [2.464, 1.87, 9.536], [7.184, 9.766, 6.115], [5.627, 4.313, 5.487], [6.888, 3.154, 7.372], [2.193, 4.588, 9.579], [9.786, 10.264, 6.012], [10.114, 6.482, 6.391], [3.222, 9.884, 6.333], [6.782, 3.162, 5.743], [7.762, 7.96, 16.049], [3.838, 6.134, 16.279], [4.653, 4.762, 6.753], [9.652, 3.538, 6.027], [5.782, 6.113, 10.411], [2.781, 7.054, 13.908], [3.261, 10.345, 7.885], [6.093, 2.69, 9.689], [6.046, 5.693, 11.974], [1.883, 6.232, 9.798], [2.144, 9.78, 10.143], [9.23, 8.603, 15.553], [9.175, 4.836, 8.649], [6.327, 1.685, 5.253], [5.993, 0.391, 6.181], [7.162, 10.206, 10.049], [3.208, 9.957, 11.418], [0.166, 2.249, 5.886], [3.303, 5.57, 6.328], [2.95, 6.57, 10.976], [5.41, 5.811, 7.718], [2.508, 6.942, 6.745], [4.601, 10.492, 10.798], [5.598, 2.829, 11.246], [7.761, 8.76, 9.415], [2.224, 7.022, 8.338], [3.272, 8.268, 6.253], [9.987, 6.098, 7.983], [8.67, 9.215, 6.543], [1.891, 0.118, 5.712], [8.55, 7.97, 10.523], [4.352, 3.371, 7.589], [6.269, 1.487, 11.886], [10.084, 5.055, 5.581], [0.534, 0.724, 6.415], [9.524, 4.07, 10.01], [1.067, 7.062, 6.034], [1.446, 3.133, 11.659], [6.359, 4.063, 11.95], [8.748, 9.251, 8.165], [8.274, 3.358, 5.172], [9.363, 3.619, 7.611], [5.638, 2.512, 8.178], [4.019, 3.159, 11.147], [6.146, 10.422, 11.363], [3.503, 8.586, 16.127], [10.495, 0.889, 15.357], [4.597, 10.316, 5.613], [0.81, 0.624, 8.045], [6.348, 6.304, 8.918], [2.527, 3.246, 10.448], [3.83, 7.3, 15.177], [2.168, 0.381, 8.935], [7.698, 5.417, 8.913], [6.48, 9.292, 12.422], [0.523, 6.672, 10.507], [0.158, 7.693, 18.33], [10.478, 7.916, 16.276], [7.235, 6.292, 19.919], [2.005, 0.824, 23.396], [2.054, 10.281, 19.689], [0.196, 6.238, 19.914], [3.754, 7.223, 23.827], [3.754, 10.03, 23.768], [7.252, 10.032, 23.776], [7.256, 1.973, 23.826], [3.754, 4.78, 23.773], [3.711, 1.009, 20.075], [7.203, 3.739, 20.154], [3.7, 6.168, 19.734], [8.994, 4.827, 21.82], [1.834, 6.458, 18.089], [9.003, 7.548, 22.012], [9.003, 0.826, 23.398], [5.503, 10.075, 21.814], [6.068, 9.524, 17.836], [6.496, 9.999, 14.941], [5.526, 10.345, 19.712], [8.93, 1.313, 18.272], [2.004, 6.075, 23.4], [4.632, 5.936, 12.688], [5.412, 1.361, 18.303], [8.993, 10.076, 21.814], [2.36, 1.017, 17.939], [7.252, 4.783, 23.781], [5.503, 4.827, 21.819], [5.505, 0.825, 23.4], [8.934, 6.541, 18.132], [5.525, 5.214, 19.707], [1.997, 9.039, 18.041], [3.754, 1.971, 23.826], [0.255, 3.411, 22.3], [0.105, 2.52, 18.33], [1.889, 5.079, 19.678], [2.002, 4.822, 21.818], [9.043, 9.084, 18.292], [3.756, 8.66, 22.297], [2.005, 2.296, 22.008], [5.504, 7.548, 22.015], [2.002, 10.071, 21.813], [3.558, 7.451, 18.116], [8.96, 5.151, 19.695], [0.252, 10.03, 23.766], [0.255, 7.223, 23.826], [0.393, 0.998, 19.731], [0.342, 8.948, 20.129], [0.255, 8.66, 22.296], [4.179, 0.729, 16.024], [7.254, 3.416, 22.303], [9.052, 10.429, 19.729], [7.256, 7.224, 23.828], [3.755, 3.412, 22.3], [0.193, 3.716, 20.146], [7.267, 2.447, 18.486], [0.256, 1.971, 23.825], [9.003, 6.077, 23.403], [5.506, 2.298, 22.014], [7.183, 8.946, 20.151], [7.356, 7.852, 18.396], [5.505, 6.076, 23.404], [9.004, 2.3, 22.012], [0.253, 4.781, 23.771], [3.863, 8.907, 19.881], [3.741, 2.493, 18.647], [5.458, 3.925, 18.127], [2.004, 7.545, 22.01], [3.779, 3.714, 20.213], [7.254, 8.665, 22.3], [1.991, 3.595, 18.275], [10.376, 1.53, 13.833], [6.115, 5.385, 16.14], [9.373, 10.26, 15.655], [2.354, 0.404, 12.415], [8.936, 1.72, 9.496], [0.147, 2.094, 16.379], [1.43, 0.069, 15.299], [6.882, 8.496, 14.133], [5.378, 7.471, 14.644], [2.691, 10.298, 16.508], [0.867, 1.512, 12.338], [8.943, 8.389, 13.914], [9.257, 5.669, 11.718], [10.317, 8.844, 11.781], [5.592, 6.786, 18.098], [7.231, 0.994, 20.001], [5.952, 0.455, 16.46], [6.922, 1.954, 16.459], [8.934, 3.803, 18.17]]}, "structure_after_r2SCAN": {"cell_angstrom": [10.5, 10.5, 29.0], "elements": "O Si O O O O O O O O O O O Si Si Si O O Si Si O O O O Si Si O Si Si O Si O Si O O O O Si O Si Si O O O Si O O O O O Si O O O O O O O Si O Si O Si O O Si Si Si Si O O O Hf O O Hf Hf O O O O O O O O O O O O Hf O O O Hf O Hf O O O O O O Hf O Hf O O Hf Hf Hf O O Hf O O O Hf Hf O O O O Hf O Hf Hf O Hf O Hf O Hf O O Hf Hf O O O Hf O O O Hf O O Sr O O Sr O O Ti O Ti Ti O Sr Sr O O Ti O O", "tags": "01100111000100001100110111110001100100111000001010010110000111100011001111121122222111212221111211212221112211212222112211212122112221122211121211111111111111111111", "positions_angstrom": [[9.02, 7.674, 6.053], [3.65, 7.163, 12.21], [3.89, 8.651, 11.672], [6.569, 7.898, 8.663], [5.704, 0.952, 7.705], [10.41, 0.674, 11.389], [7.587, 6.189, 12.722], [2.471, 1.888, 9.471], [7.184, 9.766, 6.115], [5.627, 4.313, 5.487], [6.888, 3.154, 7.372], [2.19, 4.552, 9.5], [9.786, 10.264, 6.012], [10.114, 6.482, 6.391], [3.222, 9.884, 6.333], [6.782, 3.162, 5.743], [7.558, 9.124, 15.773], [3.581, 7.113, 16.008], [4.653, 4.762, 6.753], [9.652, 3.538, 6.027], [5.824, 6.143, 10.43], [2.75, 7.529, 13.533], [3.261, 10.345, 7.885], [6.076, 2.811, 9.664], [6.258, 5.759, 11.962], [1.931, 6.184, 9.8], [2.094, 9.819, 10.143], [9.018, 9.751, 15.23], [9.175, 4.836, 8.649], [6.327, 1.685, 5.253], [5.993, 0.391, 6.181], [7.155, 10.305, 9.886], [3.258, 10.065, 11.313], [0.166, 2.249, 5.886], [3.303, 5.57, 6.328], [3.089, 6.393, 10.94], [5.41, 5.811, 7.718], [2.508, 6.942, 6.745], [4.551, 10.742, 10.575], [5.581, 2.918, 11.214], [7.752, 8.786, 9.396], [2.224, 7.022, 8.338], [3.272, 8.268, 6.253], [9.987, 6.098, 7.983], [8.67, 9.215, 6.543], [1.891, 0.118, 5.712], [8.551, 8.053, 10.516], [4.352, 3.371, 7.589], [6.311, 1.574, 11.771], [10.084, 5.055, 5.581], [0.534, 0.724, 6.415], [9.545, 4.028, 9.985], [1.067, 7.062, 6.034], [1.474, 3.11, 11.608], [6.294, 4.102, 12.0], [8.748, 9.251, 8.165], [8.274, 3.358, 5.172], [9.363, 3.619, 7.611], [5.638, 2.512, 8.178], [3.999, 3.199, 11.127], [6.092, 10.588, 11.113], [3.093, 9.547, 15.481], [10.107, 2.097, 14.838], [4.597, 10.316, 5.613], [0.81, 0.624, 8.045], [6.348, 6.304, 8.918], [2.542, 3.236, 10.395], [3.615, 8.166, 14.8], [2.168, 0.381, 8.935], [7.698, 5.417, 8.913], [6.346, 9.452, 12.178], [0.602, 6.546, 10.63], [-0.09, 8.791, 17.919], [10.31, 9.058, 15.847], [6.983, 7.401, 19.47], [1.73, 1.973, 22.895], [1.803, 11.392, 19.161], [-0.067, 7.353, 19.472], [3.479, 8.372, 23.327], [3.479, 11.179, 23.268], [6.978, 11.181, 23.275], [6.981, 3.122, 23.326], [3.48, 5.93, 23.273], [3.412, 2.141, 19.558], [6.916, 4.854, 19.642], [3.426, 7.284, 19.266], [8.72, 5.976, 21.319], [1.558, 7.552, 17.638], [8.729, 8.698, 21.512], [8.729, 1.976, 22.898], [5.228, 11.224, 21.314], [5.768, 10.604, 17.33], [6.202, 11.063, 14.461], [5.24, 11.445, 19.212], [8.64, 2.43, 17.749], [1.73, 7.224, 22.9], [4.9, 6.267, 12.784], [5.094, 2.423, 17.76], [8.719, 11.225, 21.314], [2.133, 2.067, 17.309], [6.978, 5.932, 23.281], [5.229, 5.976, 21.318], [5.231, 1.975, 22.899], [8.702, 7.649, 17.674], [5.264, 6.322, 19.214], [1.8, 10.13, 17.517], [3.48, 3.12, 23.325], [-0.019, 4.561, 21.8], [-0.212, 3.662, 17.817], [1.622, 6.176, 19.193], [1.727, 5.972, 21.317], [8.794, 10.189, 17.832], [3.482, 9.81, 21.797], [1.731, 3.445, 21.508], [5.23, 8.697, 21.514], [1.727, 11.221, 21.312], [3.306, 8.513, 17.665], [8.686, 6.262, 19.207], [-0.022, 11.18, 23.265], [-0.019, 8.372, 23.325], [0.148, 2.123, 19.149], [0.106, 10.096, 19.618], [-0.02, 9.809, 21.796], [3.867, 1.656, 15.432], [6.98, 4.566, 21.802], [8.789, 11.561, 19.226], [6.981, 8.374, 23.328], [3.481, 4.561, 21.799], [-0.107, 4.834, 19.618], [6.961, 3.548, 17.998], [-0.018, 3.121, 23.324], [8.728, 7.226, 22.903], [5.232, 3.448, 21.514], [6.899, 10.084, 19.652], [7.084, 8.927, 17.944], [5.231, 7.225, 22.903], [8.73, 3.449, 21.511], [-0.021, 5.93, 23.271], [3.59, 10.035, 19.397], [3.452, 3.598, 18.143], [5.174, 4.975, 17.641], [1.73, 8.695, 21.51], [3.505, 4.838, 19.696], [6.979, 9.814, 21.8], [1.706, 4.674, 17.779], [9.977, 2.61, 13.306], [5.828, 6.112, 15.551], [9.123, 11.41, 15.302], [2.519, 0.424, 12.435], [9.041, 1.702, 9.691], [-0.117, 3.304, 15.833], [1.079, 1.288, 14.557], [6.677, 9.452, 13.995], [5.202, 8.325, 14.408], [2.377, 11.322, 15.909], [0.92, 1.601, 12.506], [8.681, 9.415, 13.655], [9.761, 5.029, 12.169], [10.275, 8.763, 11.82], [5.349, 7.854, 17.645], [6.938, 2.121, 19.475], [5.654, 1.521, 15.968], [6.583, 3.052, 15.922], [8.607, 4.924, 17.648]]}, "run_times": ["melt and quench of 2 cells with the learned potential PET-MAD, 64 runs (164 atoms): 2,207 to 5,026 s each on 4 vCPUs (AMD EPYC, Intel Xeon).", "r²SCAN relaxation, 128 runs (164 atoms): 118 to 1,129 s each on 16 vCPUs (AMD EPYC, Intel Xeon).", "HSE06 single point, 4 runs (164 atoms): 443 to 894 s each on 16 vCPUs (AMD EPYC, Intel Xeon)."]}